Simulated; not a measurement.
{"formula": "BaCoTeO5", "space_group": "C2/c", "property": "altermagnetism and spin splitting", "method": {"name": "r²SCAN+U (U = 2.3 eV on Co)", "program": "dft", "known_error": "Its classing of a given order agreed with a second analysis for all 137 antiferromagnets in our tests, so it is as sure as the calculated order and structure."}, "notes": ["In the calculated order, spins are opposed in all of the Co–Co pairs at 4.17 Å and in none at 5.26 Å. The real crystal's pattern can be another.", "The values leave out spin–orbit coupling.", "The remaining notes are on the crystal's structure and ground state.", "In our tests on oxides, the gap in r²SCAN with a U missed measured ones by 0.5 eV on average, and was about as often too wide as too narrow.", "r²SCAN+U can choose the wrong magnetic order, or give one to a crystal that really has none."], "values": {"is_altermagnet": false, "largest_spin_moment_within_a_sphere_μB": 2.5}, "structure": {"cell": {"a": 6.959, "b": 9.649, "c": 7.454, "beta": 112.23}, "sites": [["Ba", "4e", 0, 0.3367, 0.25], ["Co", "4e", 0, 0.6924, 0.25], ["Te", "4a", 0, 0, 0], ["O", "4e", 0, 0.0605, 0.25], ["O", "8f", 0.0912, 0.1843, 0.5873], ["O", "8f", 0.2154, 0.4389, 0.9225]], "relaxed_in": "r²SCAN+U (U = 2.3 eV on Co)", "starting_structure": "a calculated one from the Alexandria database"}, "ground_state": {"method": "r²SCAN+U", "program": "dft", "energy_above_hull_meV_per_atom": 32, "magnetic_order": "antiferromagnetic"}, "notes_on_the_results": {"notes": ["It isn't an altermagnet, since a translation takes one spin's atoms to the other's, which makes the two spins' bands the same at every k-point. None of the orders that were searched is one."]}}